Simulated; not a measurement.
{"formula": "Ta2CTeS", "space_group": "P3m1", "property": "Bader charges", "method": {"name": "r²SCAN+rVV10, with Bader's analysis of the density", "program": "our DFT code", "known_error": "In our tests on over 100 crystals, our DFT code's and VASP's mean charges of an element differed by 0.01 e in the median, and by about 0.3 e at most, in perchlorates, where our DFT code's match a calculation with all the electrons."}, "notes": ["Sites are numbered by element in the order of the structure's list, and are given only where an element's atoms differ by 0.05 e or more.", "A Bader charge is not an oxidation state: in a salt it's usually smaller, and in an alloy it also counts how the atoms share the space.", "Our own script averages the atoms' charges, and gives any maximum of the density on a bond between two like atoms of a non-metal or metalloid to those atoms.", "Electrons between the atoms, as in an electride, count as an atom's unless the density has a maximum there.", "The values leave out spin–orbit coupling."], "structure": {"cell": {"a": 3.336, "c": 9.148}, "sites": [["Ta", "1a", 0, 0, 0], ["Ta", "1b", "1/3", "2/3", 0.2482], ["C", "1c", "2/3", "1/3", 0.1286], ["Te", "1a", 0, 0, 0.4749], ["S", "1b", "1/3", "2/3", 0.8272]], "relaxed_in": "r²SCAN+rVV10", "starting_structure": "a calculated one from the Open Quantum Materials Database"}, "values": {"mean_charges_e": {"Ta": 1.75, "C": -2.03, "Te": -0.48, "S": -0.98}, "charges_of_unlike_sites_e": {"Ta1": 1.92, "Ta2": 1.57}, "mean_basin_volumes_Å3": {"Ta": 12.1, "C": 12.0, "Te": 28.6, "S": 23.3}}, "ground_state": {"method": "r²SCAN+rVV10", "program": "our DFT code", "energy_above_hull_meV_per_atom": 0, "magnetic_order": "none"}, "run_times": {"this_property": ["Our DFT code, r²SCAN+rVV10 single point with Bader charges (5 atoms, 1,125 k-points): 28 s on 4 vCPUs (AMD EPYC)."]}}